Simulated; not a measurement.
{"formula": "KNaMnS3", "space_group": "Cmcm", "property": "relaxed structure and formation energy", "method": {"name": "r²SCAN+rVV10", "program": "dft"}, "notes": ["A learned potential took the relaxation's first steps, and DFT finished it. No distortion of lower symmetry was looked for, except any that an order of spins or orbitals brings, so the crystal may be unstable against one.", "The hull is built from a list of measured and predicted phases of these elements, in the same method. Most of those were relaxed by a learned potential and then loosely by DFT, which in a few left the potential's cell as it was.", "In our tests the cohesive energies of 22 transition metals missed by 0.4 eV per atom on average, and a compound carries its elements' errors in proportion.", "A label such as S1 counts that element's sites, in the structure's order.", "Our list of phases has no other structure of this formula, so none was compared.", "r²SCAN+rVV10 can give a metal moments that are too large, or that the real one lacks, and can choose the wrong order."], "caution": "Some of these results are doubtful; see the notes after them.", "structure": {"cell": {"a": 6.94, "b": 12.939, "c": 6.449}, "sites": [["K", "4c", 0, 0.2343, 0.25], ["Na", "4c", 0, 0.5825, 0.25], ["Mn", "4c", 0, 0.9537, 0.25], ["S", "4c", 0, 0.7848, 0.25], ["S", "8e", 0.2196, 0, 0]], "relaxed_in": "r²SCAN+rVV10", "before_relaxation": {"source": "a calculated one from the Alexandria database", "space_group": "Cmcm", "cell": {"a": 7.017, "b": 13.277, "c": 6.476}, "sites": [["K", "4c", 0, 0.2266, 0.25], ["Na", "4c", 0, 0.584, 0.25], ["Mn", "4c", 0, 0.9514, 0.25], ["S", "4c", 0, 0.7865, 0.25], ["S", "8e", 0.2153, 0, 0]]}}, "values": {"formation_energy_eV_per_atom": -1.036, "energy_above_hull_meV_per_atom": 112, "cohesive_energy_eV_per_atom": 3.49, "band_gap_eV": 0.0, "states_at_fermi_level_per_eV_per_atom": 0.16, "unenhanced_sommerfeld_coefficient_mJ_per_K2_per_mol_of_atoms": 0.39, "density_g_per_cm3": 2.45, "volume_Å3_per_atom": 24.13, "magnetic_order": "ferromagnetic", "kind_of_order_is_decided_in_this_method": false, "net_moment_μB_per_formula_unit": 3.0, "dimensions_of_bonding": 3, "is_polar": false, "nearest_neighbours_Å": {"Mn–S": 2.18, "Na–S": 2.62, "K–S": 3.23}, "neighbours": {"K": "8 S (2 at 3.23, 2 at 3.53 and 4 at 3.76 Å) and 1 Mn at 3.63 Å [4 more S at 4.27 Å]", "Na": "5 S (1 at 2.62 and 4 at 2.74 Å) [distorted NaS₅ square pyramid]", "Mn": "5 S (1 at 2.18 and 4 at 2.30 Å) [MnS₅ square pyramid]", "S1": "1 Mn at 2.18 Å, 1 Na at 2.62 Å and 4 K (2 at 3.23 and 2 at 3.53 Å)", "S2": "2 Mn at 2.30 Å (97° apart), 2 Na at 2.74 Å and 2 K at 3.76 Å"}, "shortest_distances_of_other_pairs_Å": {"Mn–Mn": 3.44, "Na–Mn": 3.85, "Na–Na": 3.87, "K–Na": 3.99}, "lowest_mixture_of_other_formulas": [{"formula": "NaMnS2", "space_group": "Pmn2_1", "share_of_atoms": 0.533, "formation_energy_eV_per_atom": -1.155, "structure_is_by_analogy": true}, {"formula": "K2S3", "space_group": "Cmc2_1", "share_of_atoms": 0.25, "formation_energy_eV_per_atom": -0.972, "structure_is_from": "the Materials Project"}, {"formula": "K2MnS2", "space_group": "Ibam", "share_of_atoms": 0.167, "formation_energy_eV_per_atom": -1.351, "structure_is_from": "the Materials Project"}, {"formula": "Na2S", "space_group": "Fm-3m", "share_of_atoms": 0.05, "formation_energy_eV_per_atom": -1.271, "structure_is_from": "the Materials Project"}], "energy_above_that_mixture_meV_per_atom": 112}, "notes_on_the_results": {"notes": ["The states at the Fermi level are averaged over about 0.1 eV. Its bands overlap so little that this average may be what gives it most of them, so they and the Sommerfeld coefficient are only rough.", "Through its 5 S, Na shares edges with 2 Na and 2 Mn, and corners with 5 Mn. Through its 5 S, Mn shares edges with 2 Na and 2 Mn, and corners with 5 Na. That count leaves out K.", "The formation energy is relative to bcc K, bcc Na, antiferromagnetic δ-Mn (lower in r²SCAN+rVV10 than its usual form) and orthorhombic S₈.", "The magnetic order is undecided, since the lowest states are too close to rank with confidence.", "The gap depends on the order: in r²SCAN+rVV10 and on the same k-points, another state, with opposed spins and no net moment, has a gap of 0.24 eV.", "It has no gap, as the valence and conduction bands overlap, by at least 0.07 eV.", "Its bands, in r²SCAN+rVV10, touch or overlap only slightly, and that functional can close a real gap."], "on_the_method": {"known_error": "On compounds with a large volume per atom in our tests, it missed measured formation enthalpies by 0.06 eV per atom and volumes by 1.7% on average. Its competing phases and elements may have used any of our builds. Put on one zero, their energies agreed within 0.13 meV per atom in nine of ten, but about one magnetic run in fifty ended in another state."}}, "run_times": {"relaxation_and_ground_state": ["The learned potential PET-OMat, first guess at the structure, which DFT may not use (12 atoms): 11 s on 4 vCPUs (Intel Xeon).", "r²SCAN+rVV10 single point, 2 runs (12 atoms): 5 s (120 k-points, light settings) and 7 s (36 k-points, spin-polarised) on 4 vCPUs (AMD EPYC).", "r²SCAN+rVV10 single point, 17 runs (spin-polarised): from 4 s (12 atoms, 120 k-points, light settings) to 58 s (48 atoms, 48 k-points, light settings) on 16 vCPUs, summing to 4.8 min.", "r²SCAN+rVV10 relaxation, 2 runs (spin-polarised, 6 steps): 10 s (12 atoms, 128 k-points) and 50 s (24 atoms, 81 k-points) on 16 vCPUs.", "r²SCAN+rVV10 single point with band energies, 3 runs (12 atoms, 384 k-points, spin-polarised): from 27 s (bands at 140 k-points) to 60 s (bands at 23 k-points) on 16 vCPUs (Intel Xeon), summing to 2.4 min.", "Together these used 2.2 vCPU-hours."]}}